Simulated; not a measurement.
{"formula": "CsCl", "space_group": "Pm-3m", "property": "the elastic constants, and the bulk, shear and Young's moduli", "method": {"name": "small strains, starting from the crystal as relaxed in optB86b-vdW", "program": "VASP 6.6.1", "run_in": "optB86b-vdW", "as_run": ["VASP strained the relaxed crystal, in optB86b-vdW."], "in_general": "The cell is strained slightly along each independent direction, its atoms are relaxed, and the elastic constants are read from the stresses, in the ground state's own method and magnetic order. The moduli are Hill's means for a dense polycrystal at 0 K. They say how a perfect crystal gives at first, and nothing of when it yields or breaks. Our DFT code, VASP or ABINIT gives the forces and stresses, and our own scripts fit the constants to them. Outside our DFT code they also relax the atoms, and they correct VASP's stress for its cutoff."}, "notes": ["VASP strained the relaxed crystal, in optB86b-vdW."], "values": {"bulk_modulus_in_GPa": 20, "shear_modulus_in_GPa": 12, "Young's_modulus_in_GPa": 30}, "structure": {"cell": {"a": 4.089}, "sites": [["Cs", "1a", 0, 0, 0], ["Cl", "1b", 0.5, 0.5, 0.5]], "relaxed_in": "optB86b-vdW", "starting_structure": "a measured one from the Crystallography Open Database"}, "notes_on_the_results": {"notes": ["Elastic constants in GPa (atoms relaxed under strains of about 1%): C₁₁ = 38.9, C₁₂ = 10.1, C₄₄ = 10.8.", "A polycrystal, by Hill's mean: bulk modulus 19.7 GPa, shear modulus 12.1 GPa, Young's modulus 30.1 GPa, Poisson's ratio 0.25."]}, "run_times": {"this_calculation": ["The learned potential PET-OMat, finite-difference Hessian to precondition DFT's relaxation, 2 runs (2 atoms): 1 s each on 4 vCPUs (AMD EPYC).", "VASP, optB86b-vdW relaxation in a fixed cell for the elastic constants, 2 runs (2 atoms, 256 k-points, 1 step): 21 to 40 s each on 16 vCPUs (AMD EPYC).", "Together these used 16 vCPU-minutes."]}}